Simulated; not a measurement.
{"formula": "La8Ga2Si", "space_group": "C2/m", "property": "electric field gradients and quadrupole couplings", "method": {"name": "r²SCAN", "program": "dft", "known_error": "In our tests on 74 crystals, 83 quadrupole couplings of various elements lay typically 10% from the measured ones, and within 25% four times in five, though small ones can be far off."}, "notes": ["The gradients are for atoms at rest. Vzz is the tensor's principal value of largest size. A coupling is the size of eQVzz/h, for the isotope's tabulated quadrupole moment Q (Stone, IAEA, INDC(NDS)-0833, 2021). A site's number counts its element's sites in the structure's order."], "caution": "Some of these results are doubtful; see the notes after them.", "values": {"sites": {"La1": {"Vzz_1e21_V_per_m2": -4.72, "asymmetry": 0.19, "isotope": "139La", "quadrupole_coupling_size_MHz": 23.5, "highest_NQR_line_MHz": 5.02}, "La2": {"Vzz_1e21_V_per_m2": -14.6, "asymmetry": 0.65, "isotope": "139La", "quadrupole_coupling_size_MHz": 72.6, "highest_NQR_line_MHz": 14.9}, "La3": {"Vzz_1e21_V_per_m2": -8.9, "asymmetry": 0.28, "isotope": "139La", "quadrupole_coupling_size_MHz": 44.3, "highest_NQR_line_MHz": 9.42}, "La4": {"Vzz_1e21_V_per_m2": -10.8, "asymmetry": 0.63, "isotope": "139La", "quadrupole_coupling_size_MHz": 53.6, "highest_NQR_line_MHz": 11.0}, "Ga": {"Vzz_1e21_V_per_m2": -2.85, "asymmetry": 0.18, "Vzz_axis": "along b", "isotope": "69Ga", "quadrupole_coupling_size_MHz": 11.8, "highest_NQR_line_MHz": 5.91}, "Si": {"Vzz_1e21_V_per_m2": 1.75, "asymmetry": 0.06}}}, "structure": {"cell": {"a": 19.135, "b": 5.181, "c": 7.152, "beta": 108.87}, "sites": [["La", "4i", 0.0887, 0, 0.4592], ["La", "4i", 0.158, 0, 0.9726], ["La", "4i", 0.2906, 0, 0.6884], ["La", "4i", 0.4948, 0, 0.2297], ["Ga", "4i", 0.3277, 0, 0.2785], ["Si", "2a", 0, 0, 0]], "relaxed_in": "r²SCAN", "starting_structure": "a calculated one from the Alexandria database"}, "ground_state": {"method": "r²SCAN", "program": "dft", "energy_above_hull_meV_per_atom": 47, "magnetic_order": "none"}, "notes_on_the_results": {"notes": ["By Löwdin's projections, Ga's p orbital along the axis of Vzz holds 0.81 electrons, and the two across it 0.79 each on average. These counts move charge from anions to cations, so they compare only between sites with like neighbours, and to about 0.03 electron. In our tests an imbalance of under 0.2 electron followed the gradient poorly.", "At La1, La2, La3, La4 and Si, a coarser mesh of k-points may change the gradient by up to a quarter, or by 0.04 × 10²¹ V/m² where it is small."]}, "run_times": {"this_property": ["r²SCAN single point with electric field gradients, 2 runs (11 atoms): 9 s (315 k-points) and 29 s (576 k-points) on 16 vCPUs (AMD EPYC).", "r²SCAN single point (11 atoms, 315 k-points): 14 s on 16 vCPUs (AMD EPYC).", "Together these used 14 vCPU-minutes."]}}